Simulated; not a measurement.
{"material": "amorphous P₀.₈B₀.₂O₁.₆₇N₀.₄₂ on 4H-SiC", "family": "amorphous insulators on GaN and silicon carbide", "design": {"channel": "4H-SiC", "host": "P", "guest": "B", "share": 0.2, "nitrogen": 0.2}, "what": "one periodic stack of amorphous P₀.₈B₀.₂O₁.₆₇N₀.₄₂ and 4H-SiC(0001), with two interfaces", "formula": "B7C120H24N17O67P28Si120", "method": "Quenched from the melt with the learned potential PET-MAD, and partly relaxed in r²SCAN with the channel's inner planes held. The barriers use this stack's line-up, HSE06 edges for the channel, and dielectric-dependent PBE0 edges for the vibrating glass. The channel is two mirrored halves, whose backs are capped with hydrogen and face each other across a gap.", "check_against_measurements": {"summary": "Barriers for holes were compared with 18 photoemission values from three groups, mostly of simple oxides on GaN. A change of insulator within one group's values was 0.63 eV off, against 1.03 eV for predicting no change, but among the metal oxides alone it was hardly better than predicting no change. Barriers for electrons failed the same check (1.6 eV off, no better than no change), and oxynitrides, the interface's own dipole and the other properties are unchecked.", "properties": {"barrier for holes": {"bar": "missed, with an error in a change of 0.63 eV, where 0.5 was allowed and predicting no change gives 1.03", "least_change_taken_as_resolved": "0.65 eV"}}, "failed": {"barrier for electrons": "an error in a change of 1.63 eV, against a bar of 0.50 and 1.60 for predicting no change"}}, "known_limit": "Against 12 measured cases on GaN and SiC, ten of this method's conduction edges were within about 0.8 eV, as often high as low. MgO's was about 3 eV too low, and that of an oxide of Al and Ti 1.5 eV too high. So a change in the barrier for electrons between insulators was no better than predicting none.", "caveats": ["By our own rule, a cell is partly crystallised if its cations' strongest Bragg peak is over half a perfect crystal's. Glassy ones have 0.15 to 0.4 of it, and some lie between.", "The hybrid's gaps of these glasses can miss those of real films by about 2 eV either way. Silica's is 9.9 eV against a measured 8.9 (Afanas'ev and Stesmans, 2000), and MgO's barriers on GaN are 2.3 eV for holes and 0.1 for electrons, against a measured 1.2 and 2.8 (Supardan and colleagues, 2019)."], "quench_ps": 13.8, "partly_crystallised": false, "strongest_bragg_peak_of_the_cations": 0.288, "barriers_ev": {"electrons": 3.613, "holes": 1.721}, "r2scan_gap_at_one_k_point_ev": 1.596, "largest_force_left_ev_angstrom": 0.869, "structure_from_learned_potential": {"lattice_angstrom": [[9.228, 5.328, 0.0], [-9.228, 5.328, 0.0], [0.0, 0.0, 49.738]], "sites_fractional": [["Si", 0.0022, 0.5045, 0.5509], ["Si", 0.1622, 0.8304, 0.5497], ["Si", 0.003, 0.9967, 0.5503], ["Si", 0.1676, 0.3325, 0.5507], ["Si", 0.3274, 0.6705, 0.5505], ["Si", 0.3334, 0.1699, 0.5496], ["Si", 0.4941, 0.4955, 0.5515], ["Si", 0.6635, 0.8349, 0.5548], ["Si", 0.5008, 0.0053, 0.5485], ["Si", 0.6668, 0.335, 0.5507], ["Si", 0.8365, 0.6717, 0.5516], ["Si", 0.8268, 0.1664, 0.551], ["C", 0.1646, 0.6675, 0.5365], ["C", 0.3301, 0.0002, 0.5384], ["C", 0.1649, 0.1663, 0.5375], ["C", 0.3315, 0.503, 0.5387], ["C", 0.4996, 0.8344, 0.5393], ["C", 0.5002, 0.3352, 0.5375], ["C", 0.6639, 0.6671, 0.5412], ["C", 0.8326, 0.9993, 0.5405], ["C", 0.6671, 0.1692, 0.5361], ["C", 0.8344, 0.5037, 0.5391], ["C", 0.9988, 0.8326, 0.5366], ["C", 0.9987, 0.3331, 0.54], ["Si", 0.1661, 0.6667, 0.4995], ["Si", 0.3325, 0.0001, 0.5001], ["Si", 0.1661, 0.1664, 0.4999], ["Si", 0.333, 0.5006, 0.5005], ["Si", 0.5005, 0.8332, 0.5007], ["Si", 0.5003, 0.3338, 0.5001], ["Si", 0.666, 0.6669, 0.5014], ["Si", 0.8326, 0.9994, 0.5012], ["Si", 0.667, 0.1673, 0.4994], ["Si", 0.8337, 0.501, 0.5007], ["Si", 0.9997, 0.8328, 0.4996], ["Si", 0.9996, 0.3332, 0.5008], ["C", 0.1667, 0.5, 0.4878], ["C", 0.3333, 0.8333, 0.4878], ["C", 0.1667, 1.0, 0.4878], ["C", 0.3333, 0.3333, 0.4878], ["C", 0.5, 0.6667, 0.4878], ["C", 0.5, 0.1667, 0.4878], ["C", 0.6667, 0.5, 0.4878], ["C", 0.8333, 0.8333, 0.4878], ["C", 0.6667, 1.0, 0.4878], ["C", 0.8333, 0.3333, 0.4878], ["C", 0.0, 0.6667, 0.4878], ["C", 0.0, 0.1667, 0.4878], ["Si", 0.1667, 0.5, 0.4497], ["Si", 0.3333, 0.8333, 0.4497], ["Si", 0.1667, 1.0, 0.4497], ["Si", 0.3333, 0.3333, 0.4497], ["Si", 0.5, 0.6667, 0.4497], ["Si", 0.5, 0.1667, 0.4497], ["Si", 0.6667, 0.5, 0.4497], ["Si", 0.8333, 0.8333, 0.4497], ["Si", 0.6667, 1.0, 0.4497], ["Si", 0.8333, 0.3333, 0.4497], ["Si", 0.0, 0.6667, 0.4497], ["Si", 0.0, 0.1667, 0.4497], ["C", 0.1667, 0.6667, 0.437], ["C", 0.3333, 0.0, 0.437], ["C", 0.1667, 0.1667, 0.437], ["C", 0.3333, 0.5, 0.437], ["C", 0.5, 0.8333, 0.437], ["C", 0.5, 0.3333, 0.437], ["C", 0.6667, 0.6667, 0.437], ["C", 0.8333, 0.0, 0.437], ["C", 0.6667, 0.1667, 0.437], ["C", 0.8333, 0.5, 0.437], ["C", 0.0, 0.8333, 0.437], ["C", 0.0, 0.3333, 0.437], ["Si", 0.1667, 0.6667, 0.3991], ["Si", 0.3333, 0.0, 0.3991], ["Si", 0.1667, 0.1667, 0.3991], ["Si", 0.3333, 0.5, 0.3991], ["Si", 0.5, 0.8333, 0.3991], ["Si", 0.5, 0.3333, 0.3991], ["Si", 0.6667, 0.6667, 0.3991], ["Si", 0.8333, 0.0, 0.3991], ["Si", 0.6667, 0.1667, 0.3991], ["Si", 0.8333, 0.5, 0.3991], ["Si", 0.0, 0.8333, 0.3991], ["Si", 0.0, 0.3333, 0.3991], ["C", 1.0, 0.5, 0.3866], ["C", 0.1667, 0.8333, 0.3866], ["C", 0.0, 0.0, 0.3866], ["C", 0.1667, 0.3333, 0.3866], ["C", 0.3333, 0.6667, 0.3866], ["C", 0.3333, 0.1667, 0.3866], ["C", 0.5, 0.5, 0.3866], ["C", 0.6667, 0.8333, 0.3866], ["C", 0.5, 1.0, 0.3866], ["C", 0.6667, 0.3333, 0.3866], ["C", 0.8333, 0.6667, 0.3866], ["C", 0.8333, 0.1667, 0.3866], ["Si", 1.0, 0.5, 0.3485], ["Si", 0.1667, 0.8333, 0.3485], ["Si", 0.0, 0.0, 0.3485], ["Si", 0.1667, 0.3333, 0.3485], ["Si", 0.3333, 0.6667, 0.3485], ["Si", 0.3333, 0.1667, 0.3485], ["Si", 0.5, 0.5, 0.3485], ["Si", 0.6667, 0.8333, 0.3485], ["Si", 0.5, 1.0, 0.3485], ["Si", 0.6667, 0.3333, 0.3485], ["Si", 0.8333, 0.6667, 0.3485], ["Si", 0.8333, 0.1667, 0.3485], ["C", 0.1667, 0.6667, 0.3358], ["C", 0.3333, 0.0, 0.3358], ["C", 0.1667, 0.1667, 0.3358], ["C", 0.3333, 0.5, 0.3358], ["C", 0.5, 0.8333, 0.3358], ["C", 0.5, 0.3333, 0.3358], ["C", 0.6667, 0.6667, 0.3358], ["C", 0.8333, 0.0, 0.3358], ["C", 0.6667, 0.1667, 0.3358], ["C", 0.8333, 0.5, 0.3358], ["C", 0.0, 0.8333, 0.3358], ["C", 0.0, 0.3333, 0.3358], ["H", 0.1667, 0.6667, 0.3143], ["H", 0.3333, 0.0, 0.3143], ["H", 0.1667, 0.1667, 0.3143], ["H", 0.3333, 0.5, 0.3143], ["H", 0.5, 0.8333, 0.3143], ["H", 0.5, 0.3333, 0.3143], ["H", 0.6667, 0.6667, 0.3143], ["H", 0.8333, 0.0, 0.3143], ["H", 0.6667, 0.1667, 0.3143], ["H", 0.8333, 0.5, 0.3143], ["H", 0.0, 0.8333, 0.3143], ["H", 0.0, 0.3333, 0.3143], ["Si", 0.9988, 0.5001, 0.9998], ["Si", 0.1648, 0.8329, 0.0014], ["Si", 0.0018, 0.9973, 0.0003], ["Si", 0.1656, 0.3288, 0.9973], ["Si", 0.3337, 0.6691, 0.9973], ["Si", 0.336, 0.1655, 0.001], ["Si", 0.4968, 0.4985, 0.0008], ["Si", 0.6662, 0.839, 0.9998], ["Si", 0.5031, 0.0011, 0.0005], ["Si", 0.6653, 0.3438, 0.9997], ["Si", 0.8392, 0.6726, 0.0022], ["Si", 0.8313, 0.1665, 0.0002], ["C", 0.1661, 0.666, 0.0121], ["C", 0.3348, 0.9978, 0.0127], ["C", 0.1675, 0.165, 0.0122], ["C", 0.3308, 0.5, 0.0114], ["C", 0.4996, 0.8335, 0.0129], ["C", 0.4993, 0.3349, 0.0138], ["C", 0.6667, 0.6694, 0.0115], ["C", 0.8356, 0.0015, 0.0126], ["C", 0.6669, 0.1736, 0.0121], ["C", 0.8339, 0.5024, 0.013], ["C", 0.0023, 0.8359, 0.0151], ["C", 0.9997, 0.3328, 0.0115], ["Si", 0.1668, 0.6663, 0.0503], ["Si", 0.3336, 0.9993, 0.0508], ["Si", 0.1667, 0.1666, 0.0503], ["Si", 0.3324, 0.4999, 0.0498], ["Si", 0.4995, 0.8328, 0.0505], ["Si", 0.4999, 0.3335, 0.0511], ["Si", 0.6663, 0.6676, 0.0504], ["Si", 0.8339, 0.0003, 0.0506], ["Si", 0.6667, 0.1685, 0.0504], ["Si", 0.8335, 0.5, 0.0509], ["Si", 0.0006, 0.834, 0.0518], ["Si", 0.0002, 0.3332, 0.05], ["C", 0.1667, 0.5, 0.0632], ["C", 0.3333, 0.8333, 0.0632], ["C", 0.1667, 1.0, 0.0632], ["C", 0.3333, 0.3333, 0.0632], ["C", 0.5, 0.6667, 0.0632], ["C", 0.5, 0.1667, 0.0632], ["C", 0.6667, 0.5, 0.0632], ["C", 0.8333, 0.8333, 0.0632], ["C", 0.6667, 1.0, 0.0632], ["C", 0.8333, 0.3333, 0.0632], ["C", 0.0, 0.6667, 0.0632], ["C", 0.0, 0.1667, 0.0632], ["Si", 0.1667, 0.5, 0.1012], ["Si", 0.3333, 0.8333, 0.1012], ["Si", 0.1667, 1.0, 0.1012], ["Si", 0.3333, 0.3333, 0.1012], ["Si", 0.5, 0.6667, 0.1012], ["Si", 0.5, 0.1667, 0.1012], ["Si", 0.6667, 0.5, 0.1012], ["Si", 0.8333, 0.8333, 0.1012], ["Si", 0.6667, 1.0, 0.1012], ["Si", 0.8333, 0.3333, 0.1012], ["Si", 0.0, 0.6667, 0.1012], ["Si", 0.0, 0.1667, 0.1012], ["C", 0.1667, 0.6667, 0.1139], ["C", 0.3333, 0.0, 0.1139], ["C", 0.1667, 0.1667, 0.1139], ["C", 0.3333, 0.5, 0.1139], ["C", 0.5, 0.8333, 0.1139], ["C", 0.5, 0.3333, 0.1139], ["C", 0.6667, 0.6667, 0.1139], ["C", 0.8333, 0.0, 0.1139], ["C", 0.6667, 0.1667, 0.1139], ["C", 0.8333, 0.5, 0.1139], ["C", 0.0, 0.8333, 0.1139], ["C", 0.0, 0.3333, 0.1139], ["Si", 0.1667, 0.6667, 0.1519], ["Si", 0.3333, 0.0, 0.1519], ["Si", 0.1667, 0.1667, 0.1519], ["Si", 0.3333, 0.5, 0.1519], ["Si", 0.5, 0.8333, 0.1519], ["Si", 0.5, 0.3333, 0.1519], ["Si", 0.6667, 0.6667, 0.1519], ["Si", 0.8333, 0.0, 0.1519], ["Si", 0.6667, 0.1667, 0.1519], ["Si", 0.8333, 0.5, 0.1519], ["Si", 0.0, 0.8333, 0.1519], ["Si", 0.0, 0.3333, 0.1519], ["C", 1.0, 0.5, 0.1644], ["C", 0.1667, 0.8333, 0.1644], ["C", 0.0, 0.0, 0.1644], ["C", 0.1667, 0.3333, 0.1644], ["C", 0.3333, 0.6667, 0.1644], ["C", 0.3333, 0.1667, 0.1644], ["C", 0.5, 0.5, 0.1644], ["C", 0.6667, 0.8333, 0.1644], ["C", 0.5, 1.0, 0.1644], ["C", 0.6667, 0.3333, 0.1644], ["C", 0.8333, 0.6667, 0.1644], ["C", 0.8333, 0.1667, 0.1644], ["Si", 1.0, 0.5, 0.2025], ["Si", 0.1667, 0.8333, 0.2025], ["Si", 0.0, 0.0, 0.2025], ["Si", 0.1667, 0.3333, 0.2025], ["Si", 0.3333, 0.6667, 0.2025], ["Si", 0.3333, 0.1667, 0.2025], ["Si", 0.5, 0.5, 0.2025], ["Si", 0.6667, 0.8333, 0.2025], ["Si", 0.5, 1.0, 0.2025], ["Si", 0.6667, 0.3333, 0.2025], ["Si", 0.8333, 0.6667, 0.2025], ["Si", 0.8333, 0.1667, 0.2025], ["C", 0.1667, 0.6667, 0.2152], ["C", 0.3333, 0.0, 0.2152], ["C", 0.1667, 0.1667, 0.2152], ["C", 0.3333, 0.5, 0.2152], ["C", 0.5, 0.8333, 0.2152], ["C", 0.5, 0.3333, 0.2152], ["C", 0.6667, 0.6667, 0.2152], ["C", 0.8333, 0.0, 0.2152], ["C", 0.6667, 0.1667, 0.2152], ["C", 0.8333, 0.5, 0.2152], ["C", 0.0, 0.8333, 0.2152], ["C", 0.0, 0.3333, 0.2152], ["H", 0.1667, 0.6667, 0.2367], ["H", 0.3333, 0.0, 0.2367], ["H", 0.1667, 0.1667, 0.2367], ["H", 0.3333, 0.5, 0.2367], ["H", 0.5, 0.8333, 0.2367], ["H", 0.5, 0.3333, 0.2367], ["H", 0.6667, 0.6667, 0.2367], ["H", 0.8333, 0.0, 0.2367], ["H", 0.6667, 0.1667, 0.2367], ["H", 0.8333, 0.5, 0.2367], ["H", 0.0, 0.8333, 0.2367], ["H", 0.0, 0.3333, 0.2367], ["O", 0.1904, 0.3248, 0.5834], ["N", 0.6672, 0.3207, 0.5843], ["O", 0.7958, 0.2187, 0.7078], ["P", 0.188, 0.1939, 0.8062], ["O", 0.9616, 0.8432, 0.8007], ["P", 0.3461, 0.2353, 0.8543], ["N", 0.7381, 0.4788, 0.7003], ["O", 0.1376, 0.6242, 0.9282], ["B", 0.4141, 0.6022, 0.7582], ["O", 0.5643, 0.3995, 0.6606], ["O", 0.4722, 0.3066, 0.9316], ["N", 0.6701, 0.5761, 0.93], ["P", 0.7188, 0.6988, 0.8527], ["O", 0.803, 0.1409, 0.9675], ["P", 0.3257, 0.3208, 0.5969], ["O", 0.9839, 0.4965, 0.9673], ["B", 0.4308, 0.4136, 0.7354], ["O", 0.9887, 0.7963, 0.9264], ["P", 0.809, 0.6903, 0.7956], ["O", 0.7057, 0.7352, 0.7826], ["P", 0.1601, 0.6682, 0.5981], ["O", 0.4939, 0.591, 0.6451], ["N", 0.3069, 0.2308, 0.8835], ["O", 0.7674, 0.9485, 0.63], ["O", 0.8627, 0.7034, 0.5843], ["N", 0.3372, 0.6847, 0.9644], ["O", 0.4834, 0.3062, 0.8403], ["P", 0.8755, 0.953, 0.8838], ["N", 0.7236, 0.6003, 0.8768], ["O", 0.4609, 0.4618, 0.5842], ["N", 0.2359, 0.0786, 0.9278], ["N", 0.3622, 0.2821, 0.7222], ["O", 0.868, 0.6949, 0.9698], ["O", 0.9299, 0.1868, 0.7524], ["P", 0.6872, 0.5797, 0.714], ["P", 0.7386, 0.6722, 0.9051], ["P", 0.9859, 0.4886, 0.9354], ["O", 0.3007, 0.6836, 0.5829], ["O", 0.3937, 0.7632, 0.9145], ["O", 0.3309, 0.3761, 0.6759], ["B", 0.9715, 0.0882, 0.6919], ["O", 0.0483, 0.0024, 0.8885], ["P", 0.6372, 0.8426, 0.7772], ["O", 0.7929, 0.7279, 0.7215], ["O", 0.8326, 0.5682, 0.6494], ["O", 0.5307, 0.0067, 0.9677], ["P", 0.023, 0.9848, 0.7837], ["P", 0.4903, 0.4958, 0.6663], ["O", 0.362, 0.1618, 0.9696], ["P", 0.4074, 0.0828, 0.6701], ["O", 0.0093, 0.8479, 0.6271], ["P", 0.1512, 0.3478, 0.9354], ["O", 0.8285, 0.5826, 0.7818], ["N", 0.4019, 0.9896, 0.6467], ["P", 0.7385, 0.461, 0.669], ["B", 0.6489, 0.8857, 0.6134], ["O", 0.6692, 0.9382, 0.8003], ["N", 0.7816, 0.8357, 0.9065], ["P", 0.5834, 0.4409, 0.9476], ["O", 0.6973, 0.0576, 0.6653], ["O", 0.5653, 0.5827, 0.6929], ["P", 0.2795, 0.2389, 0.6955], ["P", 0.0061, 0.8331, 0.5983], ["O", 0.3214, 0.6736, 0.8659], ["P", 0.6656, 0.0064, 0.9537], ["O", 0.114, 0.1824, 0.6979], ["P", 0.1784, 0.1269, 0.904], ["N", 0.1545, 0.3008, 0.9647], ["O", 0.8608, 0.0793, 0.8794], ["O", 0.6279, 0.1373, 0.623], ["O", 0.1405, 0.8343, 0.9685], ["N", 0.284, 0.4922, 0.9244], ["O", 0.1643, 0.6627, 0.627], ["O", 0.6683, 0.8702, 0.967], ["N", 0.4754, 0.7296, 0.769], ["O", 0.8746, 0.0143, 0.7117], ["O", 0.7418, 0.3105, 0.6638], ["B", 0.3524, 0.1784, 0.9426], ["O", 0.5796, 0.4986, 0.7385], ["O", 0.3301, 0.1897, 0.5823], ["O", 0.2745, 0.3468, 0.8005], ["O", 0.5231, 0.8789, 0.6219], ["O", 0.5184, 0.034, 0.5809], ["O", 0.6656, 0.385, 0.9668], ["O", 0.8622, 0.48, 0.9218], ["O", 0.1975, 0.0721, 0.7882], ["O", 0.5196, 0.8963, 0.8708], ["O", 0.316, 0.3037, 0.6256], ["O", 0.0161, 0.1045, 0.8034], ["O", 0.3522, 0.477, 0.7468], ["O", 0.0311, 0.5265, 0.5836], ["P", 0.366, 0.8105, 0.8852], ["P", 0.6542, 0.1763, 0.5933], ["N", 0.1391, 0.8054, 0.5845], ["O", 0.5363, 0.1259, 0.6907], ["O", 0.2768, 0.8783, 0.886], ["O", 0.7604, 0.6475, 0.8261], ["O", 0.1124, 0.2235, 0.914], ["P", 0.0019, 0.8264, 0.9551], ["B", 0.5166, 0.9936, 0.6319], ["B", 0.7971, 0.0207, 0.6539], ["O", 0.6599, 0.8402, 0.5875], ["O", 0.9971, 0.9626, 0.9673], ["O", 0.2068, 0.1495, 0.8363], ["O", 0.853, 0.8607, 0.8561], ["N", 0.5706, 0.6924, 0.8508], ["N", 0.9675, 0.9647, 0.7552], ["P", 0.8798, 0.0399, 0.7431], ["O", 0.791, 0.1604, 0.5838], ["N", 0.2887, 0.1138, 0.6785], ["O", 0.022, 0.9731, 0.5826], ["O", 0.7117, 0.9229, 0.7499], ["P", 0.7077, 0.184, 0.684], ["P", 0.2951, 0.6376, 0.9348], ["P", 0.4754, 0.7671, 0.8464], ["O", 0.9262, 0.0656, 0.6659], ["O", 0.4979, 0.4839, 0.9679], ["O", 0.004, 0.3535, 0.9302], ["O", 0.6642, 0.0135, 0.9248]]}, "structure_after_r2scan": {"lattice_angstrom": [[9.228, 5.328, 0.0], [-9.228, 5.328, 0.0], [0.0, 0.0, 49.738]], "sites_fractional": [["Si", 0.0015, 0.5031, 0.5508], ["Si", 0.1617, 0.8296, 0.5497], ["Si", 0.0024, 0.9958, 0.5507], ["Si", 0.1672, 0.3317, 0.5509], ["Si", 0.3269, 0.6695, 0.5504], ["Si", 0.3329, 0.1694, 0.5498], ["Si", 0.4938, 0.4951, 0.5516], ["Si", 0.6631, 0.8344, 0.5553], ["Si", 0.5005, 0.0047, 0.5488], ["Si", 0.6667, 0.3344, 0.5511], ["Si", 0.8351, 0.6704, 0.5514], ["Si", 0.8268, 0.1658, 0.5511], ["C", 0.1642, 0.6667, 0.5365], ["C", 0.33, 0.9998, 0.5387], ["C", 0.1643, 0.1653, 0.5377], ["C", 0.3311, 0.5024, 0.5388], ["C", 0.4994, 0.834, 0.5396], ["C", 0.5001, 0.3347, 0.5377], ["C", 0.663, 0.6667, 0.5413], ["C", 0.8323, 0.9986, 0.5409], ["C", 0.6668, 0.1684, 0.5362], ["C", 0.8339, 0.5029, 0.5391], ["C", 0.9982, 0.8322, 0.5367], ["C", 0.9984, 0.3322, 0.54], ["Si", 0.1659, 0.6666, 0.4996], ["Si", 0.3324, 1.0, 0.5003], ["Si", 0.1659, 0.1661, 0.5001], ["Si", 0.3329, 0.5005, 0.5006], ["Si", 0.5005, 0.8331, 0.5009], ["Si", 0.5004, 0.3337, 0.5003], ["Si", 0.6657, 0.6667, 0.5015], ["Si", 0.8326, 0.9992, 0.5014], ["Si", 0.667, 0.1673, 0.4996], ["Si", 0.8336, 0.5008, 0.5008], ["Si", 0.9997, 0.8328, 0.4997], ["Si", 0.9996, 0.3329, 0.5009], ["C", 0.1667, 0.5, 0.4878], ["C", 0.3333, 0.8333, 0.4878], ["C", 0.1667, 1.0, 0.4878], ["C", 0.3333, 0.3333, 0.4878], ["C", 0.5, 0.6667, 0.4878], ["C", 0.5, 0.1667, 0.4878], ["C", 0.6667, 0.5, 0.4878], ["C", 0.8333, 0.8333, 0.4878], ["C", 0.6667, 1.0, 0.4878], ["C", 0.8333, 0.3333, 0.4878], ["C", 0.0, 0.6667, 0.4878], ["C", 0.0, 0.1667, 0.4878], ["Si", 0.1667, 0.5, 0.4497], ["Si", 0.3333, 0.8333, 0.4497], ["Si", 0.1667, 1.0, 0.4497], ["Si", 0.3333, 0.3333, 0.4497], ["Si", 0.5, 0.6667, 0.4497], ["Si", 0.5, 0.1667, 0.4497], ["Si", 0.6667, 0.5, 0.4497], ["Si", 0.8333, 0.8333, 0.4497], ["Si", 0.6667, 1.0, 0.4497], ["Si", 0.8333, 0.3333, 0.4497], ["Si", 0.0, 0.6667, 0.4497], ["Si", 0.0, 0.1667, 0.4497], ["C", 0.1667, 0.6667, 0.437], ["C", 0.3333, 0.0, 0.437], ["C", 0.1667, 0.1667, 0.437], ["C", 0.3333, 0.5, 0.437], ["C", 0.5, 0.8333, 0.437], ["C", 0.5, 0.3333, 0.437], ["C", 0.6667, 0.6667, 0.437], ["C", 0.8333, 0.0, 0.437], ["C", 0.6667, 0.1667, 0.437], ["C", 0.8333, 0.5, 0.437], ["C", 0.0, 0.8333, 0.437], ["C", 0.0, 0.3333, 0.437], ["Si", 0.1667, 0.6667, 0.3991], ["Si", 0.3333, 0.0, 0.3991], ["Si", 0.1667, 0.1667, 0.3991], ["Si", 0.3333, 0.5, 0.3991], ["Si", 0.5, 0.8333, 0.3991], ["Si", 0.5, 0.3333, 0.3991], ["Si", 0.6667, 0.6667, 0.3991], ["Si", 0.8333, 0.0, 0.3991], ["Si", 0.6667, 0.1667, 0.3991], ["Si", 0.8333, 0.5, 0.3991], ["Si", 0.0, 0.8333, 0.3991], ["Si", 0.0, 0.3333, 0.3991], ["C", 1.0, 0.5, 0.3866], ["C", 0.1667, 0.8333, 0.3866], ["C", 0.0, 0.0, 0.3866], ["C", 0.1667, 0.3333, 0.3866], ["C", 0.3333, 0.6667, 0.3866], ["C", 0.3333, 0.1667, 0.3866], ["C", 0.5, 0.5, 0.3866], ["C", 0.6667, 0.8333, 0.3866], ["C", 0.5, 1.0, 0.3866], ["C", 0.6667, 0.3333, 0.3866], ["C", 0.8333, 0.6667, 0.3866], ["C", 0.8333, 0.1667, 0.3866], ["Si", 1.0, 0.5, 0.3485], ["Si", 0.1667, 0.8333, 0.3485], ["Si", 0.0, 0.0, 0.3485], ["Si", 0.1667, 0.3333, 0.3485], ["Si", 0.3333, 0.6667, 0.3485], ["Si", 0.3333, 0.1667, 0.3485], ["Si", 0.5, 0.5, 0.3485], ["Si", 0.6667, 0.8333, 0.3485], ["Si", 0.5, 1.0, 0.3485], ["Si", 0.6667, 0.3333, 0.3485], ["Si", 0.8333, 0.6667, 0.3485], ["Si", 0.8333, 0.1667, 0.3485], ["C", 0.1667, 0.6667, 0.3358], ["C", 0.3333, 0.0, 0.3358], ["C", 0.1667, 0.1667, 0.3358], ["C", 0.3333, 0.5, 0.3358], ["C", 0.5, 0.8333, 0.3358], ["C", 0.5, 0.3333, 0.3358], ["C", 0.6667, 0.6667, 0.3358], ["C", 0.8333, 0.0, 0.3358], ["C", 0.6667, 0.1667, 0.3358], ["C", 0.8333, 0.5, 0.3358], ["C", 0.0, 0.8333, 0.3358], ["C", 0.0, 0.3333, 0.3358], ["H", 0.1667, 0.6667, 0.3143], ["H", 0.3333, 0.0, 0.3143], ["H", 0.1667, 0.1667, 0.3143], ["H", 0.3333, 0.5, 0.3143], ["H", 0.5, 0.8333, 0.3143], ["H", 0.5, 0.3333, 0.3143], ["H", 0.6667, 0.6667, 0.3143], ["H", 0.8333, 0.0, 0.3143], ["H", 0.6667, 0.1667, 0.3143], ["H", 0.8333, 0.5, 0.3143], ["H", 0.0, 0.8333, 0.3143], ["H", 0.0, 0.3333, 0.3143], ["Si", 0.003, 0.5013, 0.9994], ["Si", 0.1667, 0.8336, 0.0009], ["Si", 0.0029, 0.9989, 0.0004], ["Si", 0.1677, 0.3293, 0.9974], ["Si", 0.3385, 0.671, 0.9955], ["Si", 0.3391, 0.168, 0.0006], ["Si", 0.4994, 0.4996, 0.0005], ["Si", 0.6683, 0.8398, 0.9998], ["Si", 0.5049, 0.0025, 0.0004], ["Si", 0.6677, 0.3446, 0.9997], ["Si", 0.8388, 0.6711, 0.0032], ["Si", 0.8329, 0.1676, 0.9999], ["C", 0.1702, 0.6678, 0.0111], ["C", 0.3357, 0.9988, 0.0121], ["C", 0.1696, 0.1654, 0.012], ["C", 0.3332, 0.5018, 0.0107], ["C", 0.5009, 0.8341, 0.0124], ["C", 0.5013, 0.3362, 0.0136], ["C", 0.668, 0.6702, 0.0117], ["C", 0.8374, 0.0027, 0.0124], ["C", 0.6685, 0.1743, 0.012], ["C", 0.8374, 0.5025, 0.0129], ["C", 0.0039, 0.8366, 0.0147], ["C", 0.0013, 0.3336, 0.0113], ["Si", 0.1679, 0.6667, 0.0499], ["Si", 0.3337, 0.9992, 0.0505], ["Si", 0.1671, 0.1664, 0.0502], ["Si", 0.3328, 0.5004, 0.0495], ["Si", 0.4993, 0.8325, 0.0502], ["Si", 0.5001, 0.3336, 0.051], ["Si", 0.6662, 0.6676, 0.0505], ["Si", 0.8343, 0.0005, 0.0505], ["Si", 0.667, 0.1687, 0.0503], ["Si", 0.8341, 0.4996, 0.0508], ["Si", 0.0011, 0.8343, 0.0517], ["Si", 0.0002, 0.3332, 0.0499], ["C", 0.1667, 0.5, 0.0632], ["C", 0.3333, 0.8333, 0.0632], ["C", 0.1667, 1.0, 0.0632], ["C", 0.3333, 0.3333, 0.0632], ["C", 0.5, 0.6667, 0.0632], ["C", 0.5, 0.1667, 0.0632], ["C", 0.6667, 0.5, 0.0632], ["C", 0.8333, 0.8333, 0.0632], ["C", 0.6667, 1.0, 0.0632], ["C", 0.8333, 0.3333, 0.0632], ["C", 0.0, 0.6667, 0.0632], ["C", 0.0, 0.1667, 0.0632], ["Si", 0.1667, 0.5, 0.1012], ["Si", 0.3333, 0.8333, 0.1012], ["Si", 0.1667, 1.0, 0.1012], ["Si", 0.3333, 0.3333, 0.1012], ["Si", 0.5, 0.6667, 0.1012], ["Si", 0.5, 0.1667, 0.1012], ["Si", 0.6667, 0.5, 0.1012], ["Si", 0.8333, 0.8333, 0.1012], ["Si", 0.6667, 1.0, 0.1012], ["Si", 0.8333, 0.3333, 0.1012], ["Si", 0.0, 0.6667, 0.1012], ["Si", 0.0, 0.1667, 0.1012], ["C", 0.1667, 0.6667, 0.1139], ["C", 0.3333, 0.0, 0.1139], ["C", 0.1667, 0.1667, 0.1139], ["C", 0.3333, 0.5, 0.1139], ["C", 0.5, 0.8333, 0.1139], ["C", 0.5, 0.3333, 0.1139], ["C", 0.6667, 0.6667, 0.1139], ["C", 0.8333, 0.0, 0.1139], ["C", 0.6667, 0.1667, 0.1139], ["C", 0.8333, 0.5, 0.1139], ["C", 0.0, 0.8333, 0.1139], ["C", 0.0, 0.3333, 0.1139], ["Si", 0.1667, 0.6667, 0.1519], ["Si", 0.3333, 0.0, 0.1519], ["Si", 0.1667, 0.1667, 0.1519], ["Si", 0.3333, 0.5, 0.1519], ["Si", 0.5, 0.8333, 0.1519], ["Si", 0.5, 0.3333, 0.1519], ["Si", 0.6667, 0.6667, 0.1519], ["Si", 0.8333, 0.0, 0.1519], ["Si", 0.6667, 0.1667, 0.1519], ["Si", 0.8333, 0.5, 0.1519], ["Si", 0.0, 0.8333, 0.1519], ["Si", 0.0, 0.3333, 0.1519], ["C", 1.0, 0.5, 0.1644], ["C", 0.1667, 0.8333, 0.1644], ["C", 0.0, 0.0, 0.1644], ["C", 0.1667, 0.3333, 0.1644], ["C", 0.3333, 0.6667, 0.1644], ["C", 0.3333, 0.1667, 0.1644], ["C", 0.5, 0.5, 0.1644], ["C", 0.6667, 0.8333, 0.1644], ["C", 0.5, 1.0, 0.1644], ["C", 0.6667, 0.3333, 0.1644], ["C", 0.8333, 0.6667, 0.1644], ["C", 0.8333, 0.1667, 0.1644], ["Si", 1.0, 0.5, 0.2025], ["Si", 0.1667, 0.8333, 0.2025], ["Si", 0.0, 0.0, 0.2025], ["Si", 0.1667, 0.3333, 0.2025], ["Si", 0.3333, 0.6667, 0.2025], ["Si", 0.3333, 0.1667, 0.2025], ["Si", 0.5, 0.5, 0.2025], ["Si", 0.6667, 0.8333, 0.2025], ["Si", 0.5, 1.0, 0.2025], ["Si", 0.6667, 0.3333, 0.2025], ["Si", 0.8333, 0.6667, 0.2025], ["Si", 0.8333, 0.1667, 0.2025], ["C", 0.1667, 0.6667, 0.2152], ["C", 0.3333, 0.0, 0.2152], ["C", 0.1667, 0.1667, 0.2152], ["C", 0.3333, 0.5, 0.2152], ["C", 0.5, 0.8333, 0.2152], ["C", 0.5, 0.3333, 0.2152], ["C", 0.6667, 0.6667, 0.2152], ["C", 0.8333, 0.0, 0.2152], ["C", 0.6667, 0.1667, 0.2152], ["C", 0.8333, 0.5, 0.2152], ["C", 0.0, 0.8333, 0.2152], ["C", 0.0, 0.3333, 0.2152], ["H", 0.1667, 0.6667, 0.2367], ["H", 0.3333, 0.0, 0.2367], ["H", 0.1667, 0.1667, 0.2367], ["H", 0.3333, 0.5, 0.2367], ["H", 0.5, 0.8333, 0.2367], ["H", 0.5, 0.3333, 0.2367], ["H", 0.6667, 0.6667, 0.2367], ["H", 0.8333, 0.0, 0.2367], ["H", 0.6667, 0.1667, 0.2367], ["H", 0.8333, 0.5, 0.2367], ["H", 0.0, 0.8333, 0.2367], ["H", 0.0, 0.3333, 0.2367], ["O", 0.191, 0.3244, 0.5837], ["N", 0.6685, 0.3201, 0.5847], ["O", 0.7223, 0.1421, 0.7153], ["P", 0.2436, 0.1686, 0.8074], ["O", 0.0066, 0.8221, 0.8026], ["P", 0.3912, 0.2432, 0.8568], ["N", 0.7419, 0.4753, 0.7033], ["O", 0.1545, 0.6246, 0.9253], ["B", 0.416, 0.5492, 0.7641], ["O", 0.5357, 0.3592, 0.6677], ["O", 0.486, 0.3162, 0.9313], ["N", 0.6848, 0.5871, 0.9301], ["P", 0.7817, 0.696, 0.8567], ["O", 0.8043, 0.142, 0.9669], ["P", 0.3265, 0.3212, 0.5971], ["O", 0.0047, 0.5039, 0.9664], ["B", 0.4129, 0.3474, 0.7376], ["O", 0.971, 0.7811, 0.9268], ["P", 0.8483, 0.6748, 0.8011], ["O", 0.7437, 0.7383, 0.7969], ["P", 0.1582, 0.665, 0.598], ["O", 0.4686, 0.5596, 0.655], ["N", 0.3144, 0.242, 0.8822], ["O", 0.7468, 0.9206, 0.6339], ["O", 0.8595, 0.7011, 0.5842], ["N", 0.3498, 0.6873, 0.9617], ["O", 0.5386, 0.3325, 0.8476], ["P", 0.8995, 0.9614, 0.8833], ["N", 0.8088, 0.6291, 0.8824], ["O", 0.4612, 0.462, 0.5844], ["N", 0.2592, 0.0812, 0.9262], ["N", 0.3256, 0.2197, 0.7251], ["O", 0.8667, 0.6907, 0.9704], ["O", 0.9205, 0.1631, 0.7612], ["P", 0.6604, 0.5336, 0.7207], ["P", 0.7979, 0.6994, 0.91], ["P", 0.0021, 0.4915, 0.9348], ["O", 0.2996, 0.6828, 0.5829], ["O", 0.4116, 0.7397, 0.9074], ["O", 0.2944, 0.327, 0.6808], ["B", 0.9284, 0.0367, 0.7], ["O", 0.0686, 0.0013, 0.8887], ["P", 0.6292, 0.7823, 0.7884], ["O", 0.7318, 0.6752, 0.734], ["O", 0.7986, 0.5112, 0.6505], ["O", 0.5323, 0.0075, 0.9675], ["P", 0.0531, 0.9661, 0.7868], ["P", 0.4587, 0.4516, 0.6739], ["O", 0.3698, 0.1678, 0.9691], ["P", 0.3692, 0.0472, 0.6697], ["O", 0.0002, 0.8373, 0.6272], ["P", 0.1581, 0.3428, 0.9354], ["O", 0.8366, 0.5636, 0.7833], ["N", 0.3908, 0.9912, 0.6433], ["P", 0.7145, 0.4254, 0.6733], ["B", 0.6405, 0.8767, 0.6144], ["O", 0.6086, 0.8522, 0.8172], ["N", 0.7977, 0.847, 0.9053], ["P", 0.5962, 0.4516, 0.9475], ["O", 0.6599, 0.0187, 0.6684], ["O", 0.5226, 0.5206, 0.7024], ["P", 0.2394, 0.1836, 0.6986], ["P", 0.0022, 0.8285, 0.5983], ["O", 0.3943, 0.6948, 0.8535], ["P", 0.6666, 0.0065, 0.9535], ["O", 0.0752, 0.1298, 0.7038], ["P", 0.1964, 0.1314, 0.9035], ["N", 0.1567, 0.2975, 0.9648], ["O", 0.8927, 0.0902, 0.8767], ["O", 0.6303, 0.1336, 0.6235], ["O", 0.1379, 0.8316, 0.9671], ["N", 0.2936, 0.4832, 0.9237], ["O", 0.1622, 0.6583, 0.6269], ["O", 0.6716, 0.8719, 0.9668], ["N", 0.4771, 0.6587, 0.7813], ["O", 0.8395, 0.9751, 0.7223], ["O", 0.712, 0.2696, 0.6717], ["B", 0.3694, 0.1851, 0.942], ["O", 0.5583, 0.4118, 0.7426], ["O", 0.3304, 0.1899, 0.5826], ["O", 0.3281, 0.3213, 0.8014], ["O", 0.5157, 0.876, 0.6213], ["O", 0.5191, 0.0355, 0.5812], ["O", 0.6735, 0.3908, 0.9669], ["O", 0.8777, 0.4857, 0.922], ["O", 0.2286, 0.0459, 0.7863], ["O", 0.5935, 0.8912, 0.8684], ["O", 0.3179, 0.3051, 0.6259], ["O", 0.0692, 0.0876, 0.8086], ["O", 0.3497, 0.4413, 0.7488], ["O", 0.0308, 0.5233, 0.5836], ["P", 0.4251, 0.8136, 0.8791], ["P", 0.6559, 0.1763, 0.5937], ["N", 0.1351, 0.8011, 0.5846], ["O", 0.4849, 0.0729, 0.6922], ["O", 0.3507, 0.8952, 0.8765], ["O", 0.8303, 0.6357, 0.832], ["O", 0.1199, 0.2157, 0.9148], ["P", 0.9961, 0.8213, 0.9563], ["B", 0.5103, 0.9931, 0.6306], ["B", 0.76, 0.9785, 0.659], ["O", 0.6599, 0.8394, 0.5884], ["O", 0.9951, 0.9597, 0.9665], ["O", 0.2846, 0.1255, 0.8354], ["O", 0.8827, 0.8677, 0.8553], ["N", 0.6204, 0.6653, 0.8504], ["N", 0.9653, 0.9416, 0.7616], ["P", 0.8699, 0.0151, 0.7528], ["O", 0.7915, 0.1599, 0.5841], ["N", 0.2422, 0.0634, 0.6794], ["O", 0.0217, 0.9705, 0.583], ["O", 0.7065, 0.907, 0.7682], ["P", 0.6575, 0.1311, 0.6892], ["P", 0.309, 0.6325, 0.9323], ["P", 0.5632, 0.77, 0.8458], ["O", 0.8746, 0.0048, 0.6748], ["O", 0.5051, 0.489, 0.9675], ["O", 0.0147, 0.3536, 0.9292], ["O", 0.6597, 0.0094, 0.9246]]}, "definitions": "The barrier for holes is the channel's valence edge less the insulator's, and that for electrons is the insulator's conduction edge less the channel's. By our own rule, the glass's valence edge passes over one filled level for every 20 anions, which in oxides usually puts it 0.2 to 0.7 eV under the highest, and with nitrogen can put it further. Its conduction edge passes over up to as many empty levels that are spread over fewer than ten atoms.", "run_times": ["r²SCAN and HSE06 on the channel's crystal (8 atoms): 8 s on 16 vCPUs (Intel Xeon).", "melt, quench and vibrations of the glass with PET-MAD, 6 runs (108 atoms): 973 to 1,247 s each on 4 vCPUs (Intel Xeon).", "r²SCAN relaxation of the glass in the DFT code, 4 runs (108 atoms): 296 to 1,444 s each on 16 vCPUs (AMD EPYC, Intel Xeon).", "levels of the glass in the DFT code, once with HSE06 and twice with dielectric-dependent PBE0, 4 runs (108 atoms): 192 to 356 s each on 16 vCPUs (AMD EPYC, Intel Xeon).", "r²SCAN relaxation of the glass in the DFT code, with no result, 2 runs: 371 to 1,265 s each on 16 vCPUs (AMD EPYC).", "melt and quench of the insulator on the channel with PET-MAD, 10 runs (287 atoms): 872 to 4,203 s each on 16 vCPUs (AMD EPYC, Intel Xeon).", "r²SCAN relaxation of the stack in the DFT code, 10 runs (383 atoms): 335 to 662 s each on 16 vCPUs (Intel Xeon)."]}